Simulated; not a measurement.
{"formula": "Mg14ZnNiO16", "space_group": "P4/mmm", "property": "orbital make-up of the electronic states", "method": {"name": "r²SCAN+U (U = 2.4 eV on Ni), with Löwdin's projections of the states", "program": "our DFT code", "known_error": "In our tests on eleven compounds of Cr to Ni, VASP's U, which acts on other orbitals than our DFT code's, gave the d states 1 to 9 points more of the valence edge, in one made the lowest empty state another band's, and moved the d states' centre up by up to 0.4 eV and the anion's p down by up to 0.6 in the five where those were compared, while another choice of orbitals often changes a share by 10 to 60% of itself."}, "notes": ["Our DFT code projects the states on free atoms' orbitals, made orthogonal by Löwdin's method, and our own script averages over energy, so counts and shares are approximate.", "A shell's centre is the mean energy of the middle 80% of its filled states, over all its element's atoms, and its marks are the means around their 10% and 90% points. Its count includes its share of the bonds, so a formally empty shell has one too.", "What a shell has below the lowest energy that is counted, as in the 2s bands of N, O and F, is left out, so its count can be short.", "In our tests against measurement (in arXiv:1505.05245 and arXiv:2007.11150), r²SCAN put the d states of Zn and Cd 1.6 to 3.2 eV too high.", "Energies are from the valence-band top, and states are counted down to −12 eV, or −17 for Zn 3d. A shell may have gaps between its marks, so its centre is a mean and needn't be a level. Weight in a distant band can pull a mark far out, and the centre too.", "The U lowers the filled states of the shell that it acts on and raises the empty ones, so these figures depend on its size.", "The shares of the highest filled and the lowest empty state are means over any states that are degenerate with them. Those within 0.3 eV can differ, since a flatter band nearby can outweigh that state.", "The rest of the states lies in shells that aren't named, such as most elements' outer s, or in no orbital, as between the atoms. Most metals' empty p shells aren't projected on, so their neighbours' counts and shares take in part of that weight.", "The remaining notes are on the crystal's structure and ground state.", "In our tests on oxides of divalent Mn or Ni, the gap in r²SCAN with a U was mostly too narrow, by up to 1.8 eV.", "r²SCAN+U can choose the wrong magnetic order, or give one to a crystal that really has none."], "values": {"filled_shells": {"Zn 3d": {"electrons_per_atom": 9.9, "centre_eV": -4.54, "lower_mark_eV": -5.3, "upper_mark_eV": -2.2}, "Ni 3d": {"electrons_per_atom": 8.2, "centre_eV": -2.58, "lower_mark_eV": -5.0, "upper_mark_eV": -0.7}, "O 2p": {"electrons_per_atom": 5.5, "centre_eV": -2.46, "lower_mark_eV": -4.7, "upper_mark_eV": -1.0}}, "shares_within_0.3_eV_of_the_valence_band_top_percent": {"O 2p": 77, "Ni 3d": 13, "Zn 3d": 8, "the rest": 3}, "shares_within_0.3_eV_of_the_conduction_band_bottom_percent": {"Ni 3d": 83, "O 2p": 13, "the rest": 4}, "shares_of_the_highest_filled_state_percent": {"O 2p": 77, "Zn 3d": 20, "Ni 3d": 1, "the rest": 3}, "shares_of_the_lowest_empty_state_percent": {"Ni 3d": 84, "O 2p": 12, "the rest": 4}}, "structure": {"cell": {"a": 8.413, "c": 4.208}, "sites": [["Mg", "2e", 0, 0.5, 0.5], ["Mg", "4k", 0.2505, 0.2505, 0.5], ["Mg", "4l", 0.2501, 0, 0], ["Mg", "4n", 0.251, 0.5, 0], ["Zn", "1b", 0, 0, 0.5], ["Ni", "1d", 0.5, 0.5, 0.5], ["O", "1a", 0, 0, 0], ["O", "1c", 0.5, 0.5, 0], ["O", "2f", 0, 0.5, 0], ["O", "4j", 0.25, 0.25, 0], ["O", "4m", 0.2532, 0, 0.5], ["O", "4o", 0.2492, 0.5, 0.5]], "relaxed_in": "r²SCAN+U (U = 2.4 eV on Ni)", "starting_structure": "a calculated one from the Materials Project"}, "ground_state": {"method": "r²SCAN+U", "program": "our DFT code", "energy_above_hull_meV_per_atom": 7, "magnetic_order": "antiferromagnetic"}, "run_times": {"this_property": ["Our DFT code, r²SCAN+U single point with density of states (64 atoms, 48 k-points, 448-point k-mesh for the density of states, spin-polarised): 6.1 min on 16 vCPUs (AMD EPYC)."]}}